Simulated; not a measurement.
{"material": "amorphous Si₀.₈Ti₀.₂O₂ on GaN", "family": "amorphous insulators on GaN and silicon carbide", "design": {"channel": "GaN", "host": "Si", "guest": "Ti", "share": 0.2, "nitrogen": 0}, "what": "one periodic stack of amorphous Si₀.₈Ti₀.₂O₂ and GaN(0001), with two interfaces", "formula": "Ga120Ti8H18N120O89Si32", "method": "Quenched from the melt with the learned potential PET-MAD, and partly relaxed in r²SCAN with the channel's inner planes held. The barriers use this stack's line-up, HSE06 edges for the channel, and dielectric-dependent PBE0 edges for the vibrating glass. The channel is two mirrored halves, whose backs are capped with hydrogen and face each other across a gap.", "check_against_measurements": {"summary": "Barriers for holes were compared with 18 photoemission values from three groups, mostly of simple oxides on GaN. A change of insulator within one group's values was 0.63 eV off, against 1.03 eV for predicting no change, but among the metal oxides alone it was hardly better than predicting no change. Barriers for electrons failed the same check (1.6 eV off, no better than no change), and oxynitrides, the interface's own dipole and the other properties are unchecked.", "properties": {"barrier for holes": {"bar": "missed, with an error in a change of 0.63 eV, where 0.5 was allowed and predicting no change gives 1.03", "least_change_taken_as_resolved": "0.65 eV"}}, "failed": {"barrier for electrons": "an error in a change of 1.63 eV, against a bar of 0.50 and 1.60 for predicting no change"}}, "known_limit": "Against 12 measured cases on GaN and SiC, ten of this method's conduction edges were within about 0.8 eV, as often high as low. MgO's was about 3 eV too low, and that of an oxide of Al and Ti 1.5 eV too high. So a change in the barrier for electrons between insulators was no better than predicting none.", "caveats": ["By our own rule, a cell is partly crystallised if its cations' strongest Bragg peak is over half a perfect crystal's. Glassy ones have 0.15 to 0.4 of it, and some lie between.", "The hybrid's gaps of these glasses can miss those of real films by about 2 eV either way. Silica's is 9.9 eV against a measured 8.9 (Afanas'ev and Stesmans, 2000), and MgO's barriers on GaN are 2.3 eV for holes and 0.1 for electrons, against a measured 1.2 and 2.8 (Supardan and colleagues, 2019)."], "against_photoemission": "This very pair wasn't compared. In the check's SiO₂ on GaN, the barrier for holes is within 0.1 eV of the median of 2 series of measurements (whose values span 1.2 eV). This design may miss by another amount.", "quench_ps": 13.8, "partly_crystallised": false, "strongest_bragg_peak_of_the_cations": 0.271, "barriers_ev": {"electrons": 2.201, "holes": 2.402}, "r2scan_gap_at_one_k_point_ev": 2.19, "largest_force_left_ev_angstrom": 0.092, "structure_from_learned_potential": {"lattice_angstrom": [[9.567, 5.524, 0.0], [-9.567, 5.524, 0.0], [0.0, 0.0, 47.369]], "sites_fractional": [["Ga", 0.0072, 0.5049, 0.5914], ["Ga", 0.1666, 0.8327, 0.5902], ["Ga", 0.0021, 0.9997, 0.591], ["Ga", 0.1664, 0.3324, 0.594], ["Ga", 0.3398, 0.6667, 0.5933], ["Ga", 0.34, 0.1698, 0.5914], ["Ga", 0.51, 0.507, 0.5969], ["Ga", 0.6738, 0.8421, 0.5914], ["Ga", 0.5048, 0.0042, 0.5903], ["Ga", 0.6739, 0.3377, 0.5901], ["Ga", 0.8357, 0.6699, 0.5931], ["Ga", 0.8331, 0.1718, 0.5906], ["N", 0.1753, 0.6684, 0.578], ["N", 0.3337, 0.0023, 0.5786], ["N", 0.1736, 0.1703, 0.5797], ["N", 0.3373, 0.4965, 0.581], ["N", 0.5026, 0.8353, 0.5789], ["N", 0.5022, 0.3384, 0.5794], ["N", 0.6689, 0.6718, 0.5793], ["N", 0.8407, 0.0089, 0.5776], ["N", 0.6687, 0.1697, 0.5761], ["N", 0.8407, 0.5053, 0.5786], ["N", 0.9997, 0.8334, 0.5778], ["N", 0.0062, 0.3377, 0.5785], ["Ga", 0.1683, 0.6664, 0.5373], ["Ga", 0.3333, 0.0005, 0.5372], ["Ga", 0.1678, 0.1678, 0.5378], ["Ga", 0.3343, 0.499, 0.539], ["Ga", 0.4999, 0.833, 0.5376], ["Ga", 0.4999, 0.3349, 0.5379], ["Ga", 0.6664, 0.6666, 0.5382], ["Ga", 0.8342, 0.0013, 0.537], ["Ga", 0.6671, 0.1671, 0.5363], ["Ga", 0.8348, 0.5012, 0.5375], ["Ga", 0.9991, 0.8327, 0.5372], ["Ga", 0.0012, 0.3341, 0.5375], ["N", 0.0, 0.5, 0.524], ["N", 0.1667, 0.8333, 0.524], ["N", 0.0, 0.0, 0.524], ["N", 0.1667, 0.3333, 0.524], ["N", 0.3333, 0.6667, 0.524], ["N", 0.3333, 0.1667, 0.524], ["N", 0.5, 0.5, 0.524], ["N", 0.6667, 0.8333, 0.524], ["N", 0.5, 0.0, 0.524], ["N", 0.6667, 0.3333, 0.524], ["N", 0.8333, 0.6667, 0.524], ["N", 0.8333, 0.1667, 0.524], ["Ga", 0.0, 0.5, 0.4827], ["Ga", 0.1667, 0.8333, 0.4827], ["Ga", 0.0, 0.0, 0.4827], ["Ga", 0.1667, 0.3333, 0.4827], ["Ga", 0.3333, 0.6667, 0.4827], ["Ga", 0.3333, 0.1667, 0.4827], ["Ga", 0.5, 0.5, 0.4827], ["Ga", 0.6667, 0.8333, 0.4827], ["Ga", 0.5, 0.0, 0.4827], ["Ga", 0.6667, 0.3333, 0.4827], ["Ga", 0.8333, 0.6667, 0.4827], ["Ga", 0.8333, 0.1667, 0.4827], ["N", 0.1667, 0.6667, 0.4691], ["N", 0.3333, 1.0, 0.4691], ["N", 0.1667, 0.1667, 0.4691], ["N", 0.3333, 0.5, 0.4691], ["N", 0.5, 0.8333, 0.4691], ["N", 0.5, 0.3333, 0.4691], ["N", 0.6667, 0.6667, 0.4691], ["N", 0.8333, 1.0, 0.4691], ["N", 0.6667, 0.1667, 0.4691], ["N", 0.8333, 0.5, 0.4691], ["N", 0.0, 0.8333, 0.4691], ["N", 1.0, 0.3333, 0.4691], ["Ga", 0.1667, 0.6667, 0.4278], ["Ga", 0.3333, 1.0, 0.4278], ["Ga", 0.1667, 0.1667, 0.4278], ["Ga", 0.3333, 0.5, 0.4278], ["Ga", 0.5, 0.8333, 0.4278], ["Ga", 0.5, 0.3333, 0.4278], ["Ga", 0.6667, 0.6667, 0.4278], ["Ga", 0.8333, 1.0, 0.4278], ["Ga", 0.6667, 0.1667, 0.4278], ["Ga", 0.8333, 0.5, 0.4278], ["Ga", 0.0, 0.8333, 0.4278], ["Ga", 1.0, 0.3333, 0.4278], ["N", 0.0, 0.5, 0.4143], ["N", 0.1667, 0.8333, 0.4143], ["N", 0.0, 0.0, 0.4143], ["N", 0.1667, 0.3333, 0.4143], ["N", 0.3333, 0.6667, 0.4143], ["N", 0.3333, 0.1667, 0.4143], ["N", 0.5, 0.5, 0.4143], ["N", 0.6667, 0.8333, 0.4143], ["N", 0.5, 0.0, 0.4143], ["N", 0.6667, 0.3333, 0.4143], ["N", 0.8333, 0.6667, 0.4143], ["N", 0.8333, 0.1667, 0.4143], ["Ga", 0.0, 0.5, 0.373], ["Ga", 0.1667, 0.8333, 0.373], ["Ga", 0.0, 0.0, 0.373], ["Ga", 0.1667, 0.3333, 0.373], ["Ga", 0.3333, 0.6667, 0.373], ["Ga", 0.3333, 0.1667, 0.373], ["Ga", 0.5, 0.5, 0.373], ["Ga", 0.6667, 0.8333, 0.373], ["Ga", 0.5, 0.0, 0.373], ["Ga", 0.6667, 0.3333, 0.373], ["Ga", 0.8333, 0.6667, 0.373], ["Ga", 0.8333, 0.1667, 0.373], ["N", 0.1667, 0.6667, 0.3595], ["N", 0.3333, 1.0, 0.3595], ["N", 0.1667, 0.1667, 0.3595], ["N", 0.3333, 0.5, 0.3595], ["N", 0.5, 0.8333, 0.3595], ["N", 0.5, 0.3333, 0.3595], ["N", 0.6667, 0.6667, 0.3595], ["N", 0.8333, 1.0, 0.3595], ["N", 0.6667, 0.1667, 0.3595], ["N", 0.8333, 0.5, 0.3595], ["N", 0.0, 0.8333, 0.3595], ["N", 1.0, 0.3333, 0.3595], ["H", 0.3333, 1.0, 0.338], ["H", 0.1667, 0.1667, 0.338], ["H", 0.3333, 0.5, 0.338], ["H", 0.5, 0.8333, 0.338], ["H", 0.6667, 0.6667, 0.338], ["H", 0.6667, 0.1667, 0.338], ["H", 0.8333, 0.5, 0.338], ["H", 0.0, 0.8333, 0.338], ["H", 1.0, 0.3333, 0.338], ["Ga", 0.0018, 0.5039, 0.9977], ["Ga", 0.1668, 0.8297, 0.0024], ["Ga", 0.0027, 0.0008, 0.0], ["Ga", 0.1586, 0.3262, 0.0002], ["Ga", 0.3308, 0.6626, 0.9978], ["Ga", 0.3305, 0.1627, 0.0029], ["Ga", 0.4997, 0.4951, 0.9989], ["Ga", 0.6713, 0.8351, 0.0055], ["Ga", 0.4997, 0.0006, 0.0022], ["Ga", 0.6658, 0.3331, 0.0014], ["Ga", 0.8376, 0.6678, 0.9983], ["Ga", 0.829, 0.165, 0.998], ["N", 0.1689, 0.6647, 0.0141], ["N", 0.3331, 0.9951, 0.0154], ["N", 0.165, 0.1647, 0.015], ["N", 0.3314, 0.4965, 0.0115], ["N", 0.4998, 0.8308, 0.0119], ["N", 0.4979, 0.3307, 0.0144], ["N", 0.6676, 0.6656, 0.0128], ["N", 0.8348, 0.0034, 0.0139], ["N", 0.6645, 0.1645, 0.015], ["N", 0.8345, 0.5016, 0.0127], ["N", 0.0027, 0.8331, 0.0141], ["N", 0.9933, 0.3338, 0.0126], ["Ga", 0.1665, 0.6657, 0.0548], ["Ga", 0.3331, 0.9992, 0.0559], ["Ga", 0.166, 0.1664, 0.0554], ["Ga", 0.3329, 0.4992, 0.0538], ["Ga", 0.4985, 0.8326, 0.055], ["Ga", 0.5001, 0.3331, 0.0551], ["Ga", 0.6673, 0.6651, 0.0548], ["Ga", 0.8352, 0.0026, 0.0552], ["Ga", 0.6672, 0.1668, 0.0553], ["Ga", 0.8346, 0.5007, 0.0541], ["Ga", 0.0002, 0.8333, 0.0548], ["Ga", 0.9984, 0.3338, 0.0539], ["N", 0.0, 0.5, 0.0683], ["N", 0.1667, 0.8333, 0.0683], ["N", 0.0, 0.0, 0.0683], ["N", 0.1667, 0.3333, 0.0683], ["N", 0.3333, 0.6667, 0.0683], ["N", 0.3333, 0.1667, 0.0683], ["N", 0.5, 0.5, 0.0683], ["N", 0.6667, 0.8333, 0.0683], ["N", 0.5, 0.0, 0.0683], ["N", 0.6667, 0.3333, 0.0683], ["N", 0.8333, 0.6667, 0.0683], ["N", 0.8333, 0.1667, 0.0683], ["Ga", 0.0, 0.5, 0.1097], ["Ga", 0.1667, 0.8333, 0.1097], ["Ga", 0.0, 0.0, 0.1097], ["Ga", 0.1667, 0.3333, 0.1097], ["Ga", 0.3333, 0.6667, 0.1097], ["Ga", 0.3333, 0.1667, 0.1097], ["Ga", 0.5, 0.5, 0.1097], ["Ga", 0.6667, 0.8333, 0.1097], ["Ga", 0.5, 0.0, 0.1097], ["Ga", 0.6667, 0.3333, 0.1097], ["Ga", 0.8333, 0.6667, 0.1097], ["Ga", 0.8333, 0.1667, 0.1097], ["N", 0.1667, 0.6667, 0.1232], ["N", 0.3333, 1.0, 0.1232], ["N", 0.1667, 0.1667, 0.1232], ["N", 0.3333, 0.5, 0.1232], ["N", 0.5, 0.8333, 0.1232], ["N", 0.5, 0.3333, 0.1232], ["N", 0.6667, 0.6667, 0.1232], ["N", 0.8333, 1.0, 0.1232], ["N", 0.6667, 0.1667, 0.1232], ["N", 0.8333, 0.5, 0.1232], ["N", 0.0, 0.8333, 0.1232], ["N", 1.0, 0.3333, 0.1232], ["Ga", 0.1667, 0.6667, 0.1645], ["Ga", 0.3333, 1.0, 0.1645], ["Ga", 0.1667, 0.1667, 0.1645], ["Ga", 0.3333, 0.5, 0.1645], ["Ga", 0.5, 0.8333, 0.1645], ["Ga", 0.5, 0.3333, 0.1645], ["Ga", 0.6667, 0.6667, 0.1645], ["Ga", 0.8333, 1.0, 0.1645], ["Ga", 0.6667, 0.1667, 0.1645], ["Ga", 0.8333, 0.5, 0.1645], ["Ga", 0.0, 0.8333, 0.1645], ["Ga", 1.0, 0.3333, 0.1645], ["N", 0.0, 0.5, 0.178], ["N", 0.1667, 0.8333, 0.178], ["N", 0.0, 0.0, 0.178], ["N", 0.1667, 0.3333, 0.178], ["N", 0.3333, 0.6667, 0.178], ["N", 0.3333, 0.1667, 0.178], ["N", 0.5, 0.5, 0.178], ["N", 0.6667, 0.8333, 0.178], ["N", 0.5, 0.0, 0.178], ["N", 0.6667, 0.3333, 0.178], ["N", 0.8333, 0.6667, 0.178], ["N", 0.8333, 0.1667, 0.178], ["Ga", 0.0, 0.5, 0.2193], ["Ga", 0.1667, 0.8333, 0.2193], ["Ga", 0.0, 0.0, 0.2193], ["Ga", 0.1667, 0.3333, 0.2193], ["Ga", 0.3333, 0.6667, 0.2193], ["Ga", 0.3333, 0.1667, 0.2193], ["Ga", 0.5, 0.5, 0.2193], ["Ga", 0.6667, 0.8333, 0.2193], ["Ga", 0.5, 0.0, 0.2193], ["Ga", 0.6667, 0.3333, 0.2193], ["Ga", 0.8333, 0.6667, 0.2193], ["Ga", 0.8333, 0.1667, 0.2193], ["N", 0.1667, 0.6667, 0.2328], ["N", 0.3333, 1.0, 0.2328], ["N", 0.1667, 0.1667, 0.2328], ["N", 0.3333, 0.5, 0.2328], ["N", 0.5, 0.8333, 0.2328], ["N", 0.5, 0.3333, 0.2328], ["N", 0.6667, 0.6667, 0.2328], ["N", 0.8333, 1.0, 0.2328], ["N", 0.6667, 0.1667, 0.2328], ["N", 0.8333, 0.5, 0.2328], ["N", 0.0, 0.8333, 0.2328], ["N", 1.0, 0.3333, 0.2328], ["H", 0.3333, 1.0, 0.2544], ["H", 0.1667, 0.1667, 0.2544], ["H", 0.3333, 0.5, 0.2544], ["H", 0.5, 0.8333, 0.2544], ["H", 0.6667, 0.6667, 0.2544], ["H", 0.6667, 0.1667, 0.2544], ["H", 0.8333, 0.5, 0.2544], ["H", 0.0, 0.8333, 0.2544], ["H", 1.0, 0.3333, 0.2544], ["O", 0.1875, 0.5251, 0.8719], ["O", 0.999, 0.6756, 0.6725], ["O", 0.7871, 0.6929, 0.8869], ["O", 0.6789, 0.5227, 0.8459], ["O", 0.1448, 0.8017, 0.6274], ["Si", 0.9333, 0.1311, 0.8293], ["O", 0.1502, 0.7157, 0.8511], ["O", 0.5205, 0.8632, 0.6642], ["O", 0.15, 0.0189, 0.8723], ["Si", 0.8514, 0.3068, 0.7462], ["O", 0.3882, 0.1767, 0.6401], ["O", 0.9554, 0.963, 0.9637], ["O", 0.0117, 0.4253, 0.7535], ["Si", 0.1926, 0.1435, 0.8491], ["O", 0.5493, 0.526, 0.635], ["O", 0.8249, 0.6571, 0.631], ["Si", 0.1845, 0.6747, 0.9461], ["O", 0.3024, 0.3968, 0.9343], ["O", 0.4629, 0.0369, 0.8268], ["O", 0.9668, 0.4747, 0.8192], ["O", 0.1827, 0.6897, 0.9118], ["O", 0.6852, 0.49, 0.7928], ["O", 0.5375, 0.5671, 0.9098], ["Si", 0.1442, 0.2671, 0.9349], ["O", 0.5354, 0.4871, 0.9621], ["Si", 0.6808, 0.8543, 0.8112], ["O", 0.4887, 0.2118, 0.7883], ["Si", 0.3204, 0.9997, 0.9498], ["O", 0.0841, 0.2524, 0.9661], ["O", 0.0263, 0.0074, 0.6288], ["O", 0.5363, 0.1178, 0.7246], ["O", 0.8464, 0.8948, 0.735], ["O", 0.9191, 0.6808, 0.8207], ["Si", 0.9325, 0.8115, 0.733], ["O", 0.2104, 0.8349, 0.9609], ["O", 0.0696, 0.1144, 0.8266], ["O", 0.6539, 0.3336, 0.6279], ["O", 0.3083, 0.9956, 0.682], ["O", 0.8695, 0.6911, 0.9608], ["Si", 0.7675, 0.5483, 0.8751], ["O", 0.8248, 0.232, 0.6266], ["O", 0.751, 0.8061, 0.9309], ["O", 0.4621, 0.2979, 0.919], ["O", 0.5419, 0.8053, 0.8306], ["O", 0.95, 0.2229, 0.8574], ["Si", 0.5846, 0.131, 0.8491], ["O", 0.5187, 0.0439, 0.6273], ["Si", 0.1459, 0.0047, 0.9065], ["Si", 0.1297, 0.5886, 0.7477], ["Si", 0.0992, 0.6725, 0.6478], ["O", 0.912, 0.2218, 0.8043], ["O", 0.8448, 0.6485, 0.7242], ["Si", 0.6204, 0.3478, 0.7754], ["O", 0.7496, 0.1151, 0.9623], ["O", 0.1734, 0.1467, 0.6721], ["Ti", 0.7189, 0.9093, 0.6642], ["O", 0.2503, 0.9099, 0.7408], ["Si", 0.5436, 0.8554, 0.8631], ["O", 0.7028, 0.4292, 0.8984], ["Si", 0.1601, 0.8468, 0.7692], ["Si", 0.3748, 0.0898, 0.8086], ["Si", 0.4635, 0.4374, 0.9318], ["Si", 0.3809, 0.7065, 0.6618], ["Ti", 0.5297, 0.0031, 0.6949], ["O", 0.2452, 0.9562, 0.7942], ["O", 0.7668, 0.3204, 0.7779], ["Si", 0.4071, 0.7027, 0.7202], ["O", 0.388, 0.7937, 0.8754], ["Ti", 0.1058, 0.3406, 0.8773], ["O", 0.7148, 0.906, 0.6278], ["Si", 0.6718, 0.7178, 0.9031], ["Ti", 0.7194, 0.9445, 0.7422], ["Ti", 0.9552, 0.317, 0.6517], ["Ti", 0.5795, 0.2842, 0.7108], ["Si", 0.8458, 0.3205, 0.8099], ["O", 0.5577, 0.772, 0.7348], ["O", 0.7129, 0.5021, 0.678], ["O", 0.0833, 0.6428, 0.7201], ["O", 0.9162, 0.1141, 0.6654], ["O", 0.3922, 0.6242, 0.6897], ["O", 0.4797, 0.0276, 0.9602], ["O", 0.2275, 0.2843, 0.8665], ["O", 0.4213, 0.2627, 0.694], ["O", 0.6225, 0.0252, 0.8646], ["O", 0.2923, 0.1089, 0.9661], ["O", 0.3655, 0.6443, 0.6309], ["Si", 0.056, 0.131, 0.6498], ["O", 0.6228, 0.1729, 0.9172], ["O", 0.7107, 0.7438, 0.6698], ["O", 0.9109, 0.5511, 0.8677], ["O", 0.7092, 0.7247, 0.8089], ["O", 0.8147, 0.1492, 0.7454], ["O", 0.0136, 0.8636, 0.9184], ["O", 0.0433, 0.5543, 0.9602], ["O", 0.0554, 0.3088, 0.9134], ["O", 0.5784, 0.3678, 0.7445], ["O", 0.0074, 0.8308, 0.764], ["O", 0.7178, 0.2551, 0.8319], ["Ti", 0.8777, 0.5429, 0.6974], ["O", 0.5941, 0.1803, 0.6741], ["Si", 0.8993, 0.8295, 0.9437], ["O", 0.9266, 0.4036, 0.6792], ["Si", 0.5491, 0.1869, 0.6415], ["O", 0.2808, 0.6022, 0.7416], ["O", 0.0537, 0.8846, 0.709], ["O", 0.6816, 0.9174, 0.7807], ["O", 0.288, 0.0005, 0.9167], ["O", 0.7895, 0.3672, 0.7225], ["Si", 0.2246, 0.6832, 0.8784], ["Si", 0.7485, 0.6087, 0.8169], ["Si", 0.6457, 0.1647, 0.9504], ["O", 0.1427, 0.6912, 0.7743], ["O", 0.6273, 0.8063, 0.8833], ["O", 0.3202, 0.1659, 0.8297], ["O", 0.1118, 0.2875, 0.6337], ["O", 0.3862, 0.8365, 0.7114], ["O", 0.2365, 0.7118, 0.6675], ["O", 0.0421, 0.52, 0.6311], ["Si", 0.9953, 0.6106, 0.8385], ["O", 0.1412, 0.1337, 0.9205], ["O", 0.6854, 0.9955, 0.7019], ["Ti", 0.1911, 0.8408, 0.7054], ["O", 0.6669, 0.3065, 0.9639], ["Si", 0.316, 0.1423, 0.6725], ["Si", 0.6948, 0.6011, 0.6527], ["Si", 0.5744, 0.2735, 0.9017], ["O", 0.3201, 0.6749, 0.9592], ["O", 0.5273, 0.2039, 0.8707], ["O", 0.8039, 0.9757, 0.8302]]}, "structure_after_r2scan": {"lattice_angstrom": [[9.567, 5.524, 0.0], [-9.567, 5.524, 0.0], [0.0, 0.0, 47.369]], "sites_fractional": [["Ga", 0.0054, 0.5033, 0.5916], ["Ga", 0.1645, 0.8304, 0.5905], ["Ga", 1.0, 0.9975, 0.5909], ["Ga", 0.1638, 0.3299, 0.5941], ["Ga", 0.3377, 0.6646, 0.5934], ["Ga", 0.3376, 0.1682, 0.5908], ["Ga", 0.5077, 0.5052, 0.5966], ["Ga", 0.6717, 0.8405, 0.5914], ["Ga", 0.5028, 0.0023, 0.5904], ["Ga", 0.6715, 0.3349, 0.591], ["Ga", 0.8336, 0.6683, 0.5931], ["Ga", 0.8314, 0.1705, 0.5906], ["N", 0.1734, 0.6665, 0.5781], ["N", 0.3314, 0.0001, 0.5786], ["N", 0.1709, 0.1684, 0.5796], ["N", 0.3351, 0.4946, 0.5811], ["N", 0.5005, 0.8334, 0.579], ["N", 0.5012, 0.337, 0.5794], ["N", 0.6672, 0.6704, 0.5792], ["N", 0.8384, 0.0071, 0.5778], ["N", 0.6669, 0.1682, 0.5763], ["N", 0.8381, 0.5028, 0.579], ["N", 0.9981, 0.8317, 0.5778], ["N", 0.0045, 0.3363, 0.5786], ["Ga", 0.168, 0.6662, 0.5374], ["Ga", 0.3329, 1.0, 0.5372], ["Ga", 0.1673, 0.1676, 0.5377], ["Ga", 0.3339, 0.4987, 0.539], ["Ga", 0.4996, 0.8327, 0.5377], ["Ga", 0.5002, 0.3349, 0.538], ["Ga", 0.6663, 0.6666, 0.5382], ["Ga", 0.8337, 0.001, 0.5371], ["Ga", 0.6668, 0.1671, 0.5364], ["Ga", 0.8343, 0.5007, 0.5378], ["Ga", 0.9989, 0.8324, 0.5372], ["Ga", 0.0011, 0.3341, 0.5376], ["N", 0.0, 0.5, 0.524], ["N", 0.1667, 0.8333, 0.524], ["N", 0.0, 0.0, 0.524], ["N", 0.1667, 0.3333, 0.524], ["N", 0.3333, 0.6667, 0.524], ["N", 0.3333, 0.1667, 0.524], ["N", 0.5, 0.5, 0.524], ["N", 0.6667, 0.8333, 0.524], ["N", 0.5, 0.0, 0.524], ["N", 0.6667, 0.3333, 0.524], ["N", 0.8333, 0.6667, 0.524], ["N", 0.8333, 0.1667, 0.524], ["Ga", 0.0, 0.5, 0.4827], ["Ga", 0.1667, 0.8333, 0.4827], ["Ga", 0.0, 0.0, 0.4827], ["Ga", 0.1667, 0.3333, 0.4827], ["Ga", 0.3333, 0.6667, 0.4827], ["Ga", 0.3333, 0.1667, 0.4827], ["Ga", 0.5, 0.5, 0.4827], ["Ga", 0.6667, 0.8333, 0.4827], ["Ga", 0.5, 0.0, 0.4827], ["Ga", 0.6667, 0.3333, 0.4827], ["Ga", 0.8333, 0.6667, 0.4827], ["Ga", 0.8333, 0.1667, 0.4827], ["N", 0.1667, 0.6667, 0.4691], ["N", 0.3333, 1.0, 0.4691], ["N", 0.1667, 0.1667, 0.4691], ["N", 0.3333, 0.5, 0.4691], ["N", 0.5, 0.8333, 0.4691], ["N", 0.5, 0.3333, 0.4691], ["N", 0.6667, 0.6667, 0.4691], ["N", 0.8333, 1.0, 0.4691], ["N", 0.6667, 0.1667, 0.4691], ["N", 0.8333, 0.5, 0.4691], ["N", 0.0, 0.8333, 0.4691], ["N", 1.0, 0.3333, 0.4691], ["Ga", 0.1667, 0.6667, 0.4278], ["Ga", 0.3333, 1.0, 0.4278], ["Ga", 0.1667, 0.1667, 0.4278], ["Ga", 0.3333, 0.5, 0.4278], ["Ga", 0.5, 0.8333, 0.4278], ["Ga", 0.5, 0.3333, 0.4278], ["Ga", 0.6667, 0.6667, 0.4278], ["Ga", 0.8333, 1.0, 0.4278], ["Ga", 0.6667, 0.1667, 0.4278], ["Ga", 0.8333, 0.5, 0.4278], ["Ga", 0.0, 0.8333, 0.4278], ["Ga", 1.0, 0.3333, 0.4278], ["N", 0.0, 0.5, 0.4143], ["N", 0.1667, 0.8333, 0.4143], ["N", 0.0, 0.0, 0.4143], ["N", 0.1667, 0.3333, 0.4143], ["N", 0.3333, 0.6667, 0.4143], ["N", 0.3333, 0.1667, 0.4143], ["N", 0.5, 0.5, 0.4143], ["N", 0.6667, 0.8333, 0.4143], ["N", 0.5, 0.0, 0.4143], ["N", 0.6667, 0.3333, 0.4143], ["N", 0.8333, 0.6667, 0.4143], ["N", 0.8333, 0.1667, 0.4143], ["Ga", 0.0, 0.5, 0.373], ["Ga", 0.1667, 0.8333, 0.373], ["Ga", 0.0, 0.0, 0.373], ["Ga", 0.1667, 0.3333, 0.373], ["Ga", 0.3333, 0.6667, 0.373], ["Ga", 0.3333, 0.1667, 0.373], ["Ga", 0.5, 0.5, 0.373], ["Ga", 0.6667, 0.8333, 0.373], ["Ga", 0.5, 0.0, 0.373], ["Ga", 0.6667, 0.3333, 0.373], ["Ga", 0.8333, 0.6667, 0.373], ["Ga", 0.8333, 0.1667, 0.373], ["N", 0.1667, 0.6667, 0.3595], ["N", 0.3333, 1.0, 0.3595], ["N", 0.1667, 0.1667, 0.3595], ["N", 0.3333, 0.5, 0.3595], ["N", 0.5, 0.8333, 0.3595], ["N", 0.5, 0.3333, 0.3595], ["N", 0.6667, 0.6667, 0.3595], ["N", 0.8333, 1.0, 0.3595], ["N", 0.6667, 0.1667, 0.3595], ["N", 0.8333, 0.5, 0.3595], ["N", 0.0, 0.8333, 0.3595], ["N", 1.0, 0.3333, 0.3595], ["H", 0.3333, 1.0, 0.338], ["H", 0.1667, 0.1667, 0.338], ["H", 0.3333, 0.5, 0.338], ["H", 0.5, 0.8333, 0.338], ["H", 0.6667, 0.6667, 0.338], ["H", 0.6667, 0.1667, 0.338], ["H", 0.8333, 0.5, 0.338], ["H", 0.0, 0.8333, 0.338], ["H", 1.0, 0.3333, 0.338], ["Ga", 0.0003, 0.5041, 0.998], ["Ga", 0.1656, 0.8303, 0.0024], ["Ga", 0.0012, 0.0019, 0.9997], ["Ga", 0.1567, 0.3262, 0.0004], ["Ga", 0.329, 0.663, 0.9976], ["Ga", 0.329, 0.1631, 0.0027], ["Ga", 0.4976, 0.4954, 0.9989], ["Ga", 0.6711, 0.8362, 0.0048], ["Ga", 0.4981, 0.0008, 0.0022], ["Ga", 0.6645, 0.3335, 0.0014], ["Ga", 0.8363, 0.6682, 0.9983], ["Ga", 0.827, 0.165, 0.9979], ["N", 0.1678, 0.6656, 0.0142], ["N", 0.3321, 0.9955, 0.0153], ["N", 0.1639, 0.1648, 0.015], ["N", 0.3293, 0.4969, 0.0116], ["N", 0.4988, 0.8311, 0.0117], ["N", 0.4965, 0.3312, 0.0143], ["N", 0.666, 0.6659, 0.0126], ["N", 0.8337, 0.0047, 0.0139], ["N", 0.6631, 0.1646, 0.015], ["N", 0.8333, 0.5018, 0.0128], ["N", 0.0016, 0.8338, 0.0139], ["N", 0.9917, 0.334, 0.0126], ["Ga", 0.1664, 0.6659, 0.0548], ["Ga", 0.3329, 0.9993, 0.0559], ["Ga", 0.1658, 0.1663, 0.0554], ["Ga", 0.3325, 0.4993, 0.0537], ["Ga", 0.4984, 0.8326, 0.0548], ["Ga", 0.4997, 0.3331, 0.0551], ["Ga", 0.667, 0.6652, 0.0547], ["Ga", 0.8349, 0.0027, 0.0551], ["Ga", 0.667, 0.1668, 0.0553], ["Ga", 0.8343, 0.5008, 0.0541], ["Ga", 0.0001, 0.8335, 0.0547], ["Ga", 0.9979, 0.3337, 0.054], ["N", 0.0, 0.5, 0.0683], ["N", 0.1667, 0.8333, 0.0683], ["N", 0.0, 0.0, 0.0683], ["N", 0.1667, 0.3333, 0.0683], ["N", 0.3333, 0.6667, 0.0683], ["N", 0.3333, 0.1667, 0.0683], ["N", 0.5, 0.5, 0.0683], ["N", 0.6667, 0.8333, 0.0683], ["N", 0.5, 0.0, 0.0683], ["N", 0.6667, 0.3333, 0.0683], ["N", 0.8333, 0.6667, 0.0683], ["N", 0.8333, 0.1667, 0.0683], ["Ga", 0.0, 0.5, 0.1097], ["Ga", 0.1667, 0.8333, 0.1097], ["Ga", 0.0, 0.0, 0.1097], ["Ga", 0.1667, 0.3333, 0.1097], ["Ga", 0.3333, 0.6667, 0.1097], ["Ga", 0.3333, 0.1667, 0.1097], ["Ga", 0.5, 0.5, 0.1097], ["Ga", 0.6667, 0.8333, 0.1097], ["Ga", 0.5, 0.0, 0.1097], ["Ga", 0.6667, 0.3333, 0.1097], ["Ga", 0.8333, 0.6667, 0.1097], ["Ga", 0.8333, 0.1667, 0.1097], ["N", 0.1667, 0.6667, 0.1232], ["N", 0.3333, 1.0, 0.1232], ["N", 0.1667, 0.1667, 0.1232], ["N", 0.3333, 0.5, 0.1232], ["N", 0.5, 0.8333, 0.1232], ["N", 0.5, 0.3333, 0.1232], ["N", 0.6667, 0.6667, 0.1232], ["N", 0.8333, 1.0, 0.1232], ["N", 0.6667, 0.1667, 0.1232], ["N", 0.8333, 0.5, 0.1232], ["N", 0.0, 0.8333, 0.1232], ["N", 1.0, 0.3333, 0.1232], ["Ga", 0.1667, 0.6667, 0.1645], ["Ga", 0.3333, 1.0, 0.1645], ["Ga", 0.1667, 0.1667, 0.1645], ["Ga", 0.3333, 0.5, 0.1645], ["Ga", 0.5, 0.8333, 0.1645], ["Ga", 0.5, 0.3333, 0.1645], ["Ga", 0.6667, 0.6667, 0.1645], ["Ga", 0.8333, 1.0, 0.1645], ["Ga", 0.6667, 0.1667, 0.1645], ["Ga", 0.8333, 0.5, 0.1645], ["Ga", 0.0, 0.8333, 0.1645], ["Ga", 1.0, 0.3333, 0.1645], ["N", 0.0, 0.5, 0.178], ["N", 0.1667, 0.8333, 0.178], ["N", 0.0, 0.0, 0.178], ["N", 0.1667, 0.3333, 0.178], ["N", 0.3333, 0.6667, 0.178], ["N", 0.3333, 0.1667, 0.178], ["N", 0.5, 0.5, 0.178], ["N", 0.6667, 0.8333, 0.178], ["N", 0.5, 0.0, 0.178], ["N", 0.6667, 0.3333, 0.178], ["N", 0.8333, 0.6667, 0.178], ["N", 0.8333, 0.1667, 0.178], ["Ga", 0.0, 0.5, 0.2193], ["Ga", 0.1667, 0.8333, 0.2193], ["Ga", 0.0, 0.0, 0.2193], ["Ga", 0.1667, 0.3333, 0.2193], ["Ga", 0.3333, 0.6667, 0.2193], ["Ga", 0.3333, 0.1667, 0.2193], ["Ga", 0.5, 0.5, 0.2193], ["Ga", 0.6667, 0.8333, 0.2193], ["Ga", 0.5, 0.0, 0.2193], ["Ga", 0.6667, 0.3333, 0.2193], ["Ga", 0.8333, 0.6667, 0.2193], ["Ga", 0.8333, 0.1667, 0.2193], ["N", 0.1667, 0.6667, 0.2328], ["N", 0.3333, 1.0, 0.2328], ["N", 0.1667, 0.1667, 0.2328], ["N", 0.3333, 0.5, 0.2328], ["N", 0.5, 0.8333, 0.2328], ["N", 0.5, 0.3333, 0.2328], ["N", 0.6667, 0.6667, 0.2328], ["N", 0.8333, 1.0, 0.2328], ["N", 0.6667, 0.1667, 0.2328], ["N", 0.8333, 0.5, 0.2328], ["N", 0.0, 0.8333, 0.2328], ["N", 1.0, 0.3333, 0.2328], ["H", 0.3333, 1.0, 0.2544], ["H", 0.1667, 0.1667, 0.2544], ["H", 0.3333, 0.5, 0.2544], ["H", 0.5, 0.8333, 0.2544], ["H", 0.6667, 0.6667, 0.2544], ["H", 0.6667, 0.1667, 0.2544], ["H", 0.8333, 0.5, 0.2544], ["H", 0.0, 0.8333, 0.2544], ["H", 1.0, 0.3333, 0.2544], ["O", 0.1783, 0.5216, 0.8725], ["O", 0.9911, 0.6707, 0.6732], ["O", 0.7763, 0.6921, 0.8865], ["O", 0.6635, 0.5147, 0.8469], ["O", 0.1358, 0.7945, 0.6275], ["Si", 0.9184, 0.1243, 0.8298], ["O", 0.1347, 0.708, 0.8514], ["O", 0.5097, 0.8571, 0.6646], ["O", 0.1395, 0.0162, 0.8725], ["Si", 0.8375, 0.297, 0.7467], ["O", 0.3803, 0.1698, 0.6416], ["O", 0.9413, 0.9565, 0.9642], ["O", 0.998, 0.4146, 0.7542], ["Si", 0.1794, 0.1399, 0.8491], ["O", 0.5429, 0.5241, 0.6348], ["O", 0.8184, 0.6552, 0.631], ["Si", 0.1784, 0.673, 0.9461], ["O", 0.2896, 0.3967, 0.9324], ["O", 0.4464, 0.0304, 0.8283], ["O", 0.9523, 0.4662, 0.8198], ["O", 0.1731, 0.6876, 0.9119], ["O", 0.6685, 0.4783, 0.7942], ["O", 0.5266, 0.5649, 0.9093], ["Si", 0.1336, 0.2638, 0.9347], ["O", 0.5194, 0.483, 0.9618], ["Si", 0.6667, 0.8464, 0.8121], ["O", 0.475, 0.1994, 0.7883], ["Si", 0.3137, 0.9972, 0.9496], ["O", 0.082, 0.2491, 0.9665], ["O", 0.0159, 0.0019, 0.6287], ["O", 0.5237, 0.106, 0.726], ["O", 0.8327, 0.8848, 0.7363], ["O", 0.9027, 0.6713, 0.8212], ["Si", 0.9176, 0.7999, 0.7339], ["O", 0.2045, 0.8328, 0.9609], ["O", 0.0555, 0.109, 0.8268], ["O", 0.6451, 0.3259, 0.6287], ["O", 0.2948, 0.9851, 0.6828], ["O", 0.862, 0.6871, 0.9606], ["Si", 0.7549, 0.5447, 0.8757], ["O", 0.8203, 0.2282, 0.6267], ["O", 0.7405, 0.8007, 0.9312], ["O", 0.4489, 0.2951, 0.9189], ["O", 0.5288, 0.8002, 0.8317], ["O", 0.9359, 0.2177, 0.8576], ["Si", 0.5708, 0.1278, 0.8497], ["O", 0.5113, 0.0387, 0.6275], ["Si", 0.1375, 0.0022, 0.9066], ["Si", 0.1158, 0.5778, 0.7482], ["Si", 0.09, 0.6669, 0.6483], ["O", 0.8948, 0.2123, 0.8046], ["O", 0.8289, 0.6376, 0.7248], ["Si", 0.6057, 0.3382, 0.7762], ["O", 0.7446, 0.1163, 0.9622], ["O", 0.1623, 0.1369, 0.6725], ["Ti", 0.7104, 0.9042, 0.6646], ["O", 0.235, 0.8973, 0.741], ["Si", 0.5314, 0.8537, 0.8638], ["O", 0.6925, 0.4302, 0.9001], ["Si", 0.1468, 0.836, 0.7696], ["Si", 0.3595, 0.0809, 0.809], ["Si", 0.4506, 0.4355, 0.9312], ["Si", 0.3709, 0.7006, 0.6622], ["Ti", 0.5173, 0.992, 0.6959], ["O", 0.232, 0.9455, 0.7947], ["O", 0.7533, 0.3128, 0.7781], ["Si", 0.3937, 0.6918, 0.7207], ["O", 0.3749, 0.7932, 0.8755], ["Ti", 0.091, 0.3357, 0.8777], ["O", 0.7051, 0.9001, 0.6281], ["Si", 0.6611, 0.716, 0.903], ["Ti", 0.7045, 0.9334, 0.7432], ["Ti", 0.9485, 0.3127, 0.6521], ["Ti", 0.566, 0.2711, 0.7122], ["Si", 0.8309, 0.3129, 0.8102], ["O", 0.5441, 0.7598, 0.7356], ["O", 0.7062, 0.4999, 0.6774], ["O", 0.0687, 0.6312, 0.7206], ["O", 0.9084, 0.109, 0.6657], ["O", 0.3809, 0.6162, 0.69], ["O", 0.4735, 0.0255, 0.96], ["O", 0.2125, 0.2799, 0.8666], ["O", 0.4094, 0.2528, 0.6953], ["O", 0.611, 0.0236, 0.8653], ["O", 0.2846, 0.1045, 0.9663], ["O", 0.3546, 0.6399, 0.6312], ["Si", 0.0474, 0.1249, 0.65], ["O", 0.6136, 0.1728, 0.9173], ["O", 0.7028, 0.7397, 0.6701], ["O", 0.8959, 0.5429, 0.8682], ["O", 0.6917, 0.7146, 0.8097], ["O", 0.8006, 0.1394, 0.7461], ["O", 0.0052, 0.8613, 0.9186], ["O", 0.0386, 0.5519, 0.9604], ["O", 0.0381, 0.2988, 0.9139], ["O", 0.5678, 0.3607, 0.7452], ["O", 0.9932, 0.8183, 0.7647], ["O", 0.7023, 0.2496, 0.832], ["Ti", 0.8653, 0.5348, 0.6977], ["O", 0.5817, 0.1692, 0.6751], ["Si", 0.8895, 0.8252, 0.9436], ["O", 0.9139, 0.3977, 0.6789], ["Si", 0.5393, 0.1794, 0.6424], ["O", 0.266, 0.5898, 0.7417], ["O", 0.0381, 0.8732, 0.7097], ["O", 0.6649, 0.9081, 0.7816], ["O", 0.2803, 0.9985, 0.9166], ["O", 0.7771, 0.357, 0.7226], ["Si", 0.2126, 0.6791, 0.8784], ["Si", 0.7321, 0.5994, 0.8177], ["Si", 0.6385, 0.1632, 0.9503], ["O", 0.1291, 0.6801, 0.7748], ["O", 0.6151, 0.807, 0.8846], ["O", 0.3054, 0.161, 0.8292], ["O", 0.1049, 0.2805, 0.6336], ["O", 0.3738, 0.8262, 0.7122], ["O", 0.2263, 0.7055, 0.6682], ["O", 0.0347, 0.5152, 0.6315], ["Si", 0.9798, 0.602, 0.8389], ["O", 0.1329, 0.1302, 0.9211], ["O", 0.6734, 0.9845, 0.7027], ["Ti", 0.1748, 0.829, 0.7055], ["O", 0.6573, 0.3036, 0.964], ["Si", 0.3052, 0.1331, 0.6735], ["Si", 0.6882, 0.5984, 0.6526], ["Si", 0.5643, 0.2735, 0.9022], ["O", 0.3149, 0.6742, 0.9591], ["O", 0.5172, 0.2052, 0.8711], ["O", 0.7908, 0.9677, 0.8309]]}, "definitions": "The barrier for holes is the channel's valence edge less the insulator's, and that for electrons is the insulator's conduction edge less the channel's. By our own rule, the glass's valence edge passes over one filled level for every 20 anions, which in oxides usually puts it 0.2 to 0.7 eV under the highest, and with nitrogen can put it further. Its conduction edge passes over up to as many empty levels that are spread over fewer than ten atoms.", "run_times": ["r²SCAN and HSE06 on the channel's crystal (4 atoms): 11 s on 16 vCPUs (Intel Xeon).", "melt, quench and vibrations of the glass with PET-MAD, 6 runs (120 atoms): 1,881 to 2,859 s each on 4 vCPUs (AMD EPYC).", "r²SCAN relaxation of the glass in the DFT code, 6 runs (120 atoms): 203 to 392 s each on 16 vCPUs (AMD EPYC).", "levels of the glass in the DFT code, once with HSE06 and twice with dielectric-dependent PBE0, 6 runs (120 atoms): 291 to 526 s each on 16 vCPUs (AMD EPYC, Intel Xeon).", "melt and quench of the insulator on the channel with PET-MAD, 10 runs (297 atoms): 1,023 to 2,937 s each on 16 vCPUs (AMD EPYC, Intel Xeon).", "r²SCAN relaxation of the stack in the DFT code, 10 runs (387 atoms): 346 to 816 s each on 16 vCPUs (AMD EPYC, Intel Xeon)."]}